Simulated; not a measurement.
{"material": "amorphous Al₁O₀.₃₃N₀.₇₈ on GaN", "family": "amorphous insulators on GaN and silicon carbide", "design": {"channel": "GaN", "host": "Al", "guest": null, "share": 0.4, "nitrogen": 0.7}, "what": "one cell of amorphous Al₁O₀.₃₃N₀.₇₈", "formula": "Al64N50O21", "method": "Quenched from the melt with the learned potential PET-MAD, which also gave the vibrations, and relaxed with its cell in r²SCAN (our DFT code). The gap with vibrations is from one snapshot, so its difference from the gap at rest is noisy. A gap is at Γ. It passes over one filled level for every 20 anions, and up to as many empty ones that are spread over fewer than ten atoms. Our DFT code is version 0.2.0, and VASP is version 6.6.1, in our patched build r10. PET-MAD gives forces in two ways, as the gradient of its energy and by a quicker direct prediction, which needn't agree with it. This cell was quenched with the gradient, and the glasses in the method's own check against measurements with the direct forces. The optical permittivity is from r²SCAN in VASP.", "check_against_measurements": {"summary": "Barriers for holes were compared with 18 photoemission values from three groups, mostly of simple oxides on GaN. A change of insulator within one group's values was 0.63 eV off, against 1.03 eV for predicting no change, but among the metal oxides alone it was hardly better than predicting no change. Barriers for electrons failed the same check (1.6 eV off, no better than no change), and oxynitrides, the interface's own dipole and the other properties are unchecked.", "properties": {"barrier for holes": {"bar": "missed, with an error in a change of 0.63 eV, where 0.5 was allowed and predicting no change gives 1.03", "least_change_taken_as_resolved": "0.65 eV"}}, "failed": {"barrier for electrons": "an error in a change of 1.63 eV, against a bar of 0.50 and 1.60 for predicting no change"}}, "known_limit": "Against 12 measured cases on GaN and SiC, ten of this method's conduction edges were within about 0.8 eV, as often high as low. MgO's was about 3 eV too low, and that of an oxide of Al and Ti 1.5 eV too high. So a change in the barrier for electrons between insulators was no better than predicting none.", "caveats": ["By our own rule, a cell is partly crystallised if its cations' strongest Bragg peak is over half a perfect crystal's. Glassy ones have 0.15 to 0.4 of it, and some lie between.", "The hybrid's gaps of these glasses can miss those of real films by about 2 eV either way. Silica's is 9.9 eV against a measured 8.9 (Afanas'ev and Stesmans, 2000), and MgO's barriers on GaN are 2.3 eV for holes and 0.1 for electrons, against a measured 1.2 and 2.8 (Supardan and colleagues, 2019)."], "quench_ps": 13.8, "partly_crystallised": false, "density_g_cm3": 2.973, "optical_permittivity_zz": 3.89, "gap_ev": {"r2scan": 2.701, "hse06": 3.487, "dielectric_dependent_pbe0": 4.276, "dielectric_dependent_pbe0_with_vibrations": 4.15}, "cations": {"Al": {"anions_around": 4.031, "median_bond_angstrom": 1.871}}, "largest_force_left_ev_angstrom": 0.029, "structure_from_learned_potential": {"lattice_angstrom": [[11.534, 0.0, 0.0], [0.0, 11.534, 0.0], [0.0, 0.0, 11.534]], "sites_fractional": [["Al", 0.688, 0.0164, 0.4144], ["O", 0.4418, 0.2999, 0.0658], ["N", 0.5324, 0.5005, 0.6402], ["Al", 0.9417, 0.8901, 0.2202], ["N", 0.2173, 0.412, 0.009], ["N", 0.9819, 0.0038, 0.7073], ["N", 0.6026, 0.0945, 0.5316], ["O", 0.8029, 0.5121, 0.5498], ["Al", 0.4789, 0.2974, 0.2126], ["Al", 0.4912, 0.5766, 0.7748], ["N", 0.3271, 0.5317, 0.4894], ["O", 0.1638, 0.598, 0.1515], ["O", 0.5538, 0.6951, 0.8603], ["N", 0.7014, 0.3045, 0.6535], ["Al", 0.0707, 0.963, 0.0096], ["N", 0.3938, 0.8912, 0.9086], ["O", 0.3759, 0.8194, 0.449], ["Al", 0.804, 0.011, 0.0399], ["Al", 0.9088, 0.2486, 0.9699], ["O", 0.4294, 0.9977, 0.1247], ["N", 0.3143, 0.2062, 0.8934], ["N", 0.3984, 0.3053, 0.645], ["Al", 0.0798, 0.5369, 0.6639], ["Al", 0.9997, 0.1745, 0.6753], ["Al", 0.243, 0.685, 0.7123], ["Al", 0.29, 0.274, 0.0338], ["Al", 0.51, 0.4096, 0.9798], ["Al", 0.8714, 0.0062, 0.8233], ["N", 0.455, 0.1534, 0.2846], ["Al", 0.0742, 0.3366, 0.4227], ["Al", 0.6225, 0.6251, 0.371], ["O", 0.4837, 0.6111, 0.3003], ["Al", 0.6891, 0.8724, 0.6557], ["N", 0.3987, 0.6945, 0.6967], ["Al", 0.8782, 0.7881, 0.0301], ["N", 0.7493, 0.1416, 0.3318], ["Al", 0.3962, 0.4998, 0.3607], ["O", 0.2604, 0.661, 0.9185], ["N", 0.4215, 0.46, 0.8603], ["Al", 0.1662, 0.1725, 0.836], ["Al", 0.677, 0.8317, 0.2155], ["N", 0.9689, 0.5492, 0.7763], ["Al", 0.8504, 0.6369, 0.2289], ["Al", 0.707, 0.3767, 0.8008], ["Al", 0.1853, 0.5888, 0.4703], ["Al", 0.5525, 0.3515, 0.5977], ["Al", 0.268, 0.502, 0.887], ["N", 0.8651, 0.3419, 0.3998], ["O", 0.1937, 0.8295, 0.75], ["N", 0.5773, 0.7771, 0.0972], ["Al", 0.0967, 0.0136, 0.3188], ["Al", 0.2273, 0.7022, 0.0619], ["Al", 0.2425, 0.2859, 0.2963], ["N", 0.1643, 0.7128, 0.3639], ["N", 0.9627, 0.7395, 0.1613], ["N", 0.7474, 0.0084, 0.7192], ["N", 0.8149, 0.1258, 0.923], ["Al", 0.2342, 0.8588, 0.8919], ["N", 0.1638, 0.146, 0.673], ["N", 0.7699, 0.9105, 0.5021], ["Al", 0.9307, 0.4069, 0.2406], ["Al", 0.6653, 0.1746, 0.9482], ["Al", 0.8878, 0.1784, 0.4039], ["O", 0.1366, 0.6802, 0.5927], ["O", 0.9558, 0.33, 0.661], ["N", 0.0669, 0.4788, 0.5107], ["N", 0.0296, 0.2482, 0.8607], ["Al", 0.281, 0.2053, 0.5815], ["N", 0.6123, 0.6912, 0.509], ["Al", 0.357, 0.4681, 0.6315], ["Al", 0.4333, 0.2739, 0.8037], ["Al", 0.6754, 0.5893, 0.6233], ["O", 0.1574, 0.9169, 0.5413], ["Al", 0.0691, 0.7953, 0.4735], ["Al", 0.9653, 0.3903, 0.8053], ["N", 0.6412, 0.3154, 0.2044], ["O", 0.7109, 0.5296, 0.774], ["Al", 0.8685, 0.9938, 0.5969], ["N", 0.7361, 0.7155, 0.3083], ["N", 0.8229, 0.501, 0.1407], ["N", 0.9568, 0.5551, 0.3098], ["N", 0.2283, 0.1857, 0.1662], ["O", 0.002, 0.8994, 0.3656], ["N", 0.371, 0.0798, 0.5286], ["N", 0.5704, 0.5381, 0.0688], ["N", 0.9085, 0.2569, 0.1368], ["Al", 0.638, 0.6732, 0.9857], ["N", 0.8003, 0.894, 0.1436], ["Al", 0.4681, 0.8073, 0.7903], ["Al", 0.3553, 0.0513, 0.8768], ["Al", 0.4395, 0.8584, 0.0621], ["Al", 0.4726, 0.757, 0.5605], ["O", 0.5544, 0.3123, 0.4448], ["Al", 0.4886, 0.1621, 0.442], ["N", 0.2257, 0.5168, 0.7286], ["O", 0.155, 0.8306, 0.021], ["N", 0.5895, 0.2975, 0.8826], ["Al", 0.6725, 0.4664, 0.1758], ["Al", 0.2941, 0.9542, 0.4708], ["N", 0.6649, 0.0979, 0.0882], ["Al", 0.135, 0.9723, 0.6942], ["N", 0.835, 0.3801, 0.9051], ["N", 0.5275, 0.8809, 0.6605], ["N", 0.0351, 0.0159, 0.1603], ["Al", 0.8327, 0.6373, 0.7827], ["O", 0.6058, 0.9455, 0.2966], ["N", 0.7654, 0.7298, 0.6713], ["O", 0.463, 0.0989, 0.7714], ["Al", 0.7547, 0.2008, 0.1832], ["Al", 0.4913, 0.0332, 0.6336], ["O", 0.6688, 0.4856, 0.3347], ["N", 0.9223, 0.9197, 0.9495], ["Al", 0.6922, 0.3281, 0.3612], ["N", 0.3493, 0.7519, 0.1549], ["O", 0.9328, 0.7109, 0.4868], ["Al", 0.5561, 0.0559, 0.1987], ["N", 0.351, 0.3972, 0.2545], ["Al", 0.8343, 0.3553, 0.5668], ["Al", 0.0652, 0.6558, 0.2524], ["Al", 0.8377, 0.5153, 0.9868], ["Al", 0.9303, 0.5527, 0.4633], ["Al", 0.7791, 0.755, 0.4876], ["Al", 0.3261, 0.0681, 0.2198], ["N", 0.0397, 0.1609, 0.3573], ["Al", 0.1971, 0.4506, 0.1559], ["Al", 0.719, 0.1458, 0.6312], ["Al", 0.4821, 0.6546, 0.1532], ["N", 0.8703, 0.15, 0.5606], ["N", 0.7993, 0.6683, 0.9491], ["N", 0.2514, 0.9617, 0.3146], ["N", 0.1802, 0.0146, 0.8864], ["O", 0.2233, 0.2764, 0.4507], ["Al", 0.2925, 0.7984, 0.3081], ["N", 0.1004, 0.3682, 0.2598], ["Al", 0.049, 0.1865, 0.1926]]}, "structure_after_r2scan": {"lattice_angstrom": [[11.458, 0.12, 0.049], [0.12, 11.652, 0.221], [0.049, 0.221, 11.565]], "sites_fractional": [["Al", 0.69, 0.0276, 0.411], ["O", 0.4333, 0.2979, 0.0629], ["N", 0.532, 0.4979, 0.6434], ["Al", 0.942, 0.8805, 0.2163], ["N", 0.2105, 0.4176, 0.0163], ["N", 0.9821, 0.9972, 0.7055], ["N", 0.6008, 0.1011, 0.5267], ["O", 0.8042, 0.5149, 0.5509], ["Al", 0.4636, 0.2999, 0.21], ["Al", 0.4945, 0.5751, 0.7782], ["N", 0.3278, 0.5327, 0.4893], ["O", 0.1717, 0.5975, 0.1613], ["O", 0.5558, 0.6911, 0.8628], ["N", 0.7015, 0.3048, 0.6477], ["Al", 0.0738, 0.9491, 0.0019], ["N", 0.4023, 0.8903, 0.9084], ["O", 0.3796, 0.8217, 0.4504], ["Al", 0.8148, 0.0293, 0.043], ["Al", 0.8945, 0.2305, 0.9491], ["O", 0.4246, 0.9973, 0.1208], ["N", 0.3109, 0.2076, 0.8922], ["N", 0.3911, 0.3098, 0.6485], ["Al", 0.0828, 0.5552, 0.6782], ["Al", 0.9981, 0.1724, 0.6773], ["Al", 0.2522, 0.6939, 0.7137], ["Al", 0.2797, 0.2764, 0.0307], ["Al", 0.5126, 0.4081, 0.9857], ["Al", 0.8648, 0.0001, 0.8174], ["N", 0.451, 0.1515, 0.2801], ["Al", 0.0763, 0.3798, 0.4425], ["Al", 0.6302, 0.615, 0.3736], ["O", 0.4923, 0.6009, 0.3045], ["Al", 0.6898, 0.8731, 0.6516], ["N", 0.4079, 0.6963, 0.6966], ["Al", 0.876, 0.7924, 0.0279], ["N", 0.7531, 0.1663, 0.3377], ["Al", 0.395, 0.4926, 0.3613], ["O", 0.2759, 0.6598, 0.9254], ["N", 0.421, 0.4597, 0.8654], ["Al", 0.1653, 0.1638, 0.8368], ["Al", 0.679, 0.8359, 0.2141], ["N", 0.9662, 0.5469, 0.7858], ["Al", 0.8527, 0.6382, 0.2266], ["Al", 0.7048, 0.3752, 0.7986], ["Al", 0.1914, 0.6044, 0.4791], ["Al", 0.5478, 0.3511, 0.5973], ["Al", 0.2682, 0.5073, 0.8952], ["N", 0.909, 0.3464, 0.4141], ["O", 0.2074, 0.8389, 0.7489], ["N", 0.5811, 0.7755, 0.0993], ["Al", 0.1006, 0.9954, 0.3088], ["Al", 0.2351, 0.6978, 0.0659], ["Al", 0.1698, 0.2466, 0.3049], ["N", 0.1654, 0.7207, 0.3661], ["N", 0.9633, 0.7356, 0.1563], ["N", 0.7471, 0.0038, 0.7084], ["N", 0.7955, 0.1202, 0.8987], ["Al", 0.2442, 0.8602, 0.8922], ["N", 0.1631, 0.1389, 0.6761], ["N", 0.7708, 0.9154, 0.4955], ["Al", 0.9411, 0.4298, 0.2705], ["Al", 0.649, 0.1655, 0.9371], ["Al", 0.9044, 0.1872, 0.4024], ["O", 0.1422, 0.6965, 0.5988], ["O", 0.9553, 0.3302, 0.6609], ["N", 0.071, 0.5058, 0.5285], ["N", 0.0242, 0.2368, 0.853], ["Al", 0.276, 0.2076, 0.5856], ["N", 0.6163, 0.6899, 0.5054], ["Al", 0.357, 0.474, 0.634], ["Al", 0.4255, 0.2938, 0.8105], ["Al", 0.6762, 0.5896, 0.6245], ["O", 0.1562, 0.9226, 0.5344], ["Al", 0.0685, 0.8007, 0.4765], ["Al", 0.9651, 0.3862, 0.8036], ["N", 0.6308, 0.3175, 0.1983], ["O", 0.7092, 0.5282, 0.775], ["Al", 0.8705, 0.9922, 0.593], ["N", 0.7359, 0.7134, 0.3053], ["N", 0.8372, 0.4912, 0.1477], ["N", 0.9561, 0.573, 0.3257], ["N", 0.2131, 0.184, 0.1591], ["O", 0.9984, 0.8942, 0.3618], ["N", 0.3671, 0.0831, 0.5293], ["N", 0.5762, 0.5378, 0.0701], ["N", 0.8906, 0.1825, 0.1045], ["Al", 0.6401, 0.6715, 0.9883], ["N", 0.8019, 0.9003, 0.1406], ["Al", 0.4739, 0.8065, 0.7895], ["Al", 0.3597, 0.0526, 0.88], ["Al", 0.442, 0.858, 0.0631], ["Al", 0.479, 0.7598, 0.5602], ["O", 0.5366, 0.3152, 0.442], ["Al", 0.479, 0.163, 0.4379], ["N", 0.2298, 0.5297, 0.7356], ["O", 0.1561, 0.8178, 0.0118], ["N", 0.585, 0.3, 0.8805], ["Al", 0.6794, 0.4634, 0.1771], ["Al", 0.2972, 0.9574, 0.4692], ["N", 0.6563, 0.1016, 0.0845], ["Al", 0.1363, 0.9727, 0.6848], ["N", 0.8338, 0.3766, 0.9064], ["N", 0.5282, 0.8822, 0.6547], ["N", 0.0498, 0.986, 0.1536], ["Al", 0.8269, 0.6374, 0.7873], ["O", 0.6132, 0.9547, 0.294], ["N", 0.7596, 0.729, 0.6728], ["O", 0.4695, 0.0922, 0.7748], ["Al", 0.743, 0.1987, 0.1767], ["Al", 0.4932, 0.0361, 0.635], ["O", 0.6826, 0.4736, 0.3389], ["N", 0.9229, 0.9239, 0.9476], ["Al", 0.6698, 0.3157, 0.3547], ["N", 0.3534, 0.7524, 0.1595], ["O", 0.9309, 0.7232, 0.4992], ["Al", 0.5484, 0.0561, 0.1919], ["N", 0.35, 0.4046, 0.2507], ["Al", 0.8379, 0.3587, 0.5638], ["Al", 0.07, 0.6597, 0.2555], ["Al", 0.8515, 0.5093, 0.9887], ["Al", 0.9321, 0.5728, 0.4792], ["Al", 0.7742, 0.7612, 0.4821], ["Al", 0.322, 0.0721, 0.214], ["N", 0.0435, 0.1432, 0.3274], ["Al", 0.2101, 0.448, 0.1701], ["Al", 0.7208, 0.1465, 0.6256], ["Al", 0.4873, 0.6521, 0.1588], ["N", 0.8765, 0.149, 0.5571], ["N", 0.8026, 0.6652, 0.9542], ["N", 0.2582, 0.9617, 0.3133], ["N", 0.1883, 0.013, 0.8972], ["O", 0.1967, 0.2748, 0.46], ["Al", 0.2977, 0.8002, 0.3104], ["N", 0.0978, 0.3864, 0.2741], ["Al", 0.0358, 0.1434, 0.1633]]}, "run_times": ["r²SCAN and HSE06 on the channel's crystal in our DFT code (4 atoms): 11 s on 16 vCPUs (Intel Xeon).", "melt and quench of the insulator on the channel with PET-MAD, 10 runs (322 atoms): 879 to 2,201 s each on 16 vCPUs (AMD EPYC, Intel Xeon).", "r²SCAN relaxation of the stack in our DFT code, 10 runs (412 atoms): 277 to 486 s each on 16 vCPUs (AMD EPYC, Intel Xeon).", "melt, quench and vibrations of the glass with PET-MAD, on its energy's gradient, 6 runs (135 atoms): 4,483 to 4,625 s each on 4 vCPUs (AMD EPYC).", "r²SCAN relaxation of the glass in our DFT code, 6 runs (135 atoms): 66 to 176 s each on 16 vCPUs (AMD EPYC).", "levels of the glass in our DFT code, once with HSE06 and twice with dielectric-dependent PBE0, 6 runs (135 atoms): 134 to 224 s each on 16 vCPUs (AMD EPYC, Intel Xeon)."]}